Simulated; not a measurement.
{"material": "amorphous C₅₃Si₄₇ at 2.563 g/cm³", "family": "covalent amorphous films", "design": {"base": "Si", "second": "C", "second_percent": 53, "third": null, "third_percent": 0, "fourth": null, "fourth_percent": 0, "packing": 98}, "nominal_atomic_percent": {"C": 53.0, "Si": 47.0}, "method": "One cell of this glass, which learned potentials quenched from the melt and DFT then relaxed. One cell's values scatter about the glass's. Springs hindered gas molecules from forming while it was hot, and where there is Si they also hinder any O from bonding to C or H. The density is an input. So fast a quench leaves far more dangling bonds than a real film has, and the composition may really crystallise or unmix. VASP then calculated the cells in r²SCAN+rVV10 at one k-point, without spin. A cell counts as relaxed if no force is over 0.15 eV/Å. A learned potential proposes how the ions follow a strain or a field, and directions in which it slides are pinned. That can leave one cell's modulus a fifth too high. The moduli are Voigt's averages, an upper bound. Neighbours are counted within 0.4 Å of the sum of their covalent radii but not across four-membered rings, and their means are over the atoms other than hydrogen. The mean bond length averages each kind of bond's median, and leaves out bonds to hydrogen. The formation energy is from the elements' crystals and molecules, whose runs had their own cutoff and k-meshes, with no correction. The electrons' responses are plain r²SCAN's. The spectrum is of independent electrons on a finer mesh, with the empty bands raised by HSE06's shift. The index is at 633 nm, from ε∞ in a finite field, with that spectrum's dispersion. A defect's absorption can pull a cell's index below √ε∞.", "check_against_measurements": {"summary": "Against measurements on deposited films, at their measured densities, this method's mean error, and its root-mean-square error in a change, were: Young's modulus 15% high and 31% (9 cases, and 4 with no value); index 31% high and 76% (10 cases, and 7 with no value); dielectric constant κ 4% low and 23% (13 cases, and 1 with no value). Over amorphous materials of all sorts, they were 1% high and 2% for 50 bond lengths, and 1% high and 13% for 53 coordination numbers. The index did no better than predicting no change. No formation energy or thermal conductivity was compared.", "properties": {"Young's modulus": {"bar": "missed, with an error in a change of 31%, against a bar of 22% and 143% for predicting no change", "least_change_taken_as_resolved": "37%"}, "dielectric constant κ": {"bar": "missed, with an error in a change of 23%, against a bar of 15% and 40% for predicting no change", "least_change_taken_as_resolved": "27%"}, "mean bond length": {"bar": "missed, with an error in a change of 2.7% among films, against a bar of 2% and 22% for predicting no change", "least_change_taken_as_resolved": "4%"}, "mean coordination number": {"bar": "missed, with an error in a change of 13% (15% among films), against a bar of 10% and 69% for predicting no change", "least_change_taken_as_resolved": "17%"}}, "failed": {"refractive index": "an error in a change of 76%, against a bar of 3.5% and 18% for predicting no change"}}, "atoms_in_the_cell": {"C": 53, "Si": 47}, "density_g_per_cm3": 2.563, "youngs_modulus_gpa": 248.012, "mean_coordination": 3.86, "mean_bond_length_angstrom": 1.915, "formation_energy_ev_per_atom": 0.268, "pressure_gpa": -11.612, "bulk_modulus_gpa": 118.082, "shear_modulus_gpa": 107.836, "failures": [], "structure_from_the_learned_potential": {"cubic_cell_side_angstrom": 10.823, "positions_angstrom": {"C": [[8.967, 3.956, 5.645], [2.552, 0.165, 9.72], [5.422, 0.211, 5.25], [4.501, 1.016, 2.246], [6.999, 4.199, 0.639], [10.573, 1.843, 7.623], [3.106, 6.24, 4.139], [10.497, 9.592, 7.117], [0.348, 4.941, 7.23], [6.642, 6.932, 8.487], [3.717, 7.892, 9.473], [2.643, 10.625, 3.956], [4.955, 2.081, 10.263], [6.684, 5.826, 7.29], [0.947, 4.702, 2.357], [10.108, 3.536, 10.601], [7.606, 1.208, 0.933], [6.128, 7.192, 0.718], [1.4, 10.012, 1.489], [2.198, 5.614, 4.986], [8.5, 9.281, 2.766], [5.277, 9.804, 0.441], [3.711, 3.965, 1.492], [1.617, 7.712, 7.136], [2.541, 0.141, 6.647], [2.119, 9.211, 4.333], [7.873, 9.32, 9.602], [5.026, 8.815, 3.469], [0.615, 8.416, 10.165], [7.99, 10.33, 3.509], [4.424, 8.189, 6.42], [4.721, 5.033, 9.433], [3.62, 5.32, 8.126], [8.574, 5.748, 2.839], [1.255, 5.524, 10.102], [8.651, 9.239, 1.295], [10.28, 0.412, 9.954], [9.85, 5.54, 7.982], [6.918, 2.531, 4.031], [0.965, 2.672, 4.954], [1.987, 2.741, 8.923], [2.883, 7.355, 1.541], [10.734, 7.535, 2.29], [5.33, 10.586, 8.25], [5.574, 2.778, 7.16], [1.96, 2.199, 2.197], [10.061, 7.23, 5.176], [9.605, 7.123, 7.995], [7.469, 8.897, 6.341], [9.341, 2.725, 2.714], [3.765, 2.634, 4.724], [2.477, 2.992, 0.95], [8.96, 6.539, 10.716]], "Si": [[0.455, 2.947, 3.067], [9.299, 8.237, 6.457], [8.264, 7.496, 9.218], [1.877, 1.085, 8.099], [2.148, 7.268, 10.552], [2.396, 3.819, 5.079], [5.299, 6.761, 9.83], [1.397, 9.386, 6.186], [3.034, 1.972, 10.259], [7.553, 5.871, 1.099], [3.757, 2.603, 2.811], [1.507, 8.519, 2.51], [1.874, 4.601, 8.506], [8.718, 10.692, 0.087], [4.507, 10.615, 3.636], [6.898, 8.866, 0.3], [9.287, 7.544, 3.552], [3.334, 7.276, 7.732], [10.374, 5.784, 2.408], [9.975, 7.967, 0.628], [6.192, 7.632, 6.836], [0.781, 6.375, 6.006], [3.734, 8.015, 4.587], [5.637, 0.849, 0.795], [6.778, 9.816, 4.802], [0.255, 8.211, 8.337], [5.213, 3.889, 0.094], [10.564, 3.254, 6.326], [1.03, 4.142, 0.536], [8.412, 3.002, 0.873], [4.406, 10.225, 6.65], [4.753, 8.25, 1.669], [2.85, 5.585, 2.349], [4.18, 9.778, 9.697], [5.315, 4.533, 7.711], [9.746, 0.237, 7.996], [1.024, 10.206, 10.568], [8.307, 3.79, 3.931], [5.394, 1.641, 8.5], [5.596, 2.149, 5.328], [10.092, 5.292, 9.856], [2.355, 0.424, 2.256], [2.389, 1.24, 5.109], [7.923, 1.351, 2.943], [8.387, 5.071, 6.87], [10.742, 2.214, 9.438], [7.301, 10.102, 8.003]]}}, "structure_relaxed_by_dft": {"cubic_cell_side_angstrom": 10.823, "positions_angstrom": {"C": [[8.951, 3.95, 5.579], [2.562, 0.16, 9.71], [5.431, 0.228, 5.277], [4.537, 1.025, 2.283], [6.998, 4.192, 0.658], [10.566, 1.836, 7.608], [3.14, 6.257, 4.155], [10.488, 9.583, 7.106], [0.342, 4.927, 7.219], [6.631, 6.942, 8.5], [3.71, 7.889, 9.493], [2.649, 10.63, 3.951], [4.95, 2.07, 10.277], [6.677, 5.827, 7.29], [0.959, 4.695, 2.354], [10.105, 3.534, 10.6], [7.614, 1.213, 0.918], [6.129, 7.191, 0.744], [1.393, 10.033, 1.49], [2.222, 5.636, 4.986], [8.493, 9.282, 2.79], [5.272, 9.799, 0.464], [3.73, 3.969, 1.495], [1.617, 7.722, 7.146], [2.539, 0.132, 6.644], [2.122, 9.197, 4.334], [7.882, 9.325, 9.61], [5.071, 8.841, 3.52], [0.614, 8.418, 10.166], [7.973, 10.343, 3.515], [4.421, 8.198, 6.44], [4.719, 5.026, 9.448], [3.608, 5.319, 8.126], [8.589, 5.716, 2.822], [1.248, 5.524, 10.102], [8.637, 9.236, 1.303], [10.283, 0.421, 9.935], [9.829, 5.519, 7.97], [6.958, 2.599, 4.048], [0.957, 2.639, 4.933], [1.958, 2.733, 8.938], [2.868, 7.36, 1.572], [10.724, 7.55, 2.293], [5.332, 10.576, 8.27], [5.572, 2.777, 7.184], [1.97, 2.201, 2.199], [10.009, 7.143, 5.197], [9.591, 7.116, 7.996], [7.461, 8.895, 6.342], [9.352, 2.727, 2.666], [3.766, 2.634, 4.76], [2.479, 2.995, 0.938], [8.955, 6.536, 10.715]], "Si": [[0.444, 2.927, 3.044], [9.27, 8.221, 6.479], [8.261, 7.499, 9.226], [1.872, 1.073, 8.097], [2.141, 7.271, 10.554], [2.372, 3.793, 4.948], [5.291, 6.759, 9.839], [1.39, 9.388, 6.182], [3.037, 1.971, 10.259], [7.56, 5.878, 1.089], [3.749, 2.606, 2.817], [1.512, 8.522, 2.501], [1.87, 4.592, 8.515], [8.727, 10.676, 0.069], [4.508, 10.637, 3.679], [6.897, 8.866, 0.318], [9.264, 7.533, 3.538], [3.334, 7.275, 7.747], [10.404, 5.794, 2.393], [9.964, 7.975, 0.623], [6.188, 7.629, 6.842], [0.799, 6.373, 6.055], [3.733, 8.049, 4.615], [5.644, 0.847, 0.798], [6.743, 9.784, 4.79], [0.241, 8.205, 8.339], [5.202, 3.876, 0.108], [10.575, 3.236, 6.316], [1.023, 4.137, 0.529], [8.44, 2.993, 0.838], [4.406, 10.227, 6.669], [4.767, 8.258, 1.698], [2.875, 5.568, 2.323], [4.183, 9.773, 9.709], [5.312, 4.535, 7.738], [9.719, 0.237, 7.981], [1.015, 10.215, 10.561], [8.349, 3.903, 3.81], [5.399, 1.628, 8.522], [5.586, 2.156, 5.371], [10.089, 5.288, 9.842], [2.39, 0.423, 2.239], [2.378, 1.226, 5.104], [7.958, 1.345, 2.89], [8.385, 5.134, 6.827], [10.769, 2.223, 9.428], [7.287, 10.104, 7.999]]}}, "run_times": ["melt and quenches on learned NEPs in LAMMPS, and an anneal on PET-MAD-S 1.6, 6 runs (100 atoms): 4,568 to 5,388 s each on 4 vCPUs (AMD EPYC).", "r²SCAN+rVV10 relaxation in VASP, 6 runs (100 atoms): 405 to 756 s each on 16 vCPUs (AMD EPYC).", "a step, with no result, 4 runs: 46 to 3,781 s each on 16 vCPUs (AMD EPYC, Intel Xeon).", "r²SCAN+rVV10 elastic constants in VASP, 6 runs (100 atoms): 472 to 1,741 s each on 16 vCPUs (AMD EPYC, Intel Xeon).", "HSE06 levels in VASP, 4 runs (100 atoms): 75 to 651 s each on 16 vCPUs (AMD EPYC, Intel Xeon).", "r²SCAN optical spectrum in VASP, 4 runs (100 atoms): 345 to 485 s each on 16 vCPUs (AMD EPYC, Intel Xeon)."]}